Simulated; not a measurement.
{"formula": "V12PdGe3", "space_group": "Pmmm", "property": "magnetic ground state among collinear orders", "method": {"name": "r²SCAN", "program": "dft", "known_error": "On metals of V to Ni other than oxides and halides in our tests, it told rightly whether a magnet has a net moment or is an antiferromagnet in 82 of 96, made strong magnets' net moments 14% too large on average, and gave moments to 13 of 22 that have no magnetic order. Its competing phases and elements may have used any of our builds. Put on one zero, their energies agreed within 0.13 meV per atom in nine of ten, but about one magnetic run in fifty ended in another state."}, "notes": ["The moments are spins alone, and a site's is that within a sphere whose radius is about 0.4 of its atom's shortest bond.", "A label such as V1 counts that element's sites, in the structure's order.", "Plain r²SCAN's moments in the antiferromagnetic metals that we tested were about right where the measured ones are large, but 1 to 2 μB too high where those are about 2 μB or less. Plain r²SCAN also gives moments, small or large, to many metals that have no magnetic order."], "caution": "Some of these results are doubtful; see the notes after them.", "values": {"magnetic_order": "antiferromagnetic", "kind_of_order_is_decided_in_this_method": false, "net_moment_μB_per_formula_unit": 0.0, "site_moments_μB": {"V1": [0.27, -0.27], "V3": [0.38, -0.38], "V4": [0.38, -0.38], "V5": [0.25, -0.25], "Pd": [0.07, -0.07]}, "list_of_orders": [{"order": "the ground state's order (spins opposed in none of the V3–V3 pairs at 2.27 Å and all of the V3–V4 pairs at 2.37 Å)", "energy_meV_per_magnetic_atom": -1.0}, {"order": "spins opposed in all of the V3–V3 pairs at 2.27 Å and all of the V3–V4 pairs at 2.37 Å (0.3 μB on only 2/5 of the V)", "energy_meV_per_magnetic_atom": -0.1}, {"order": "parallel spins (0.2 μB on only 1/5 of the V)", "energy_meV_per_magnetic_atom": 0}]}, "structure": {"cell": {"a": 4.751, "b": 4.755, "c": 9.487}, "sites": [["V", "2m", 0, 0.2506, 0], ["V", "2n", 0, 0.2496, 0.5], ["V", "2s", 0.5, 0, 0.1202], ["V", "2s", 0.5, 0, 0.3698], ["V", "4x", 0.248, 0.5, 0.2525], ["Pd", "1f", 0.5, 0.5, 0], ["Ge", "1h", 0.5, 0.5, 0.5], ["Ge", "2q", 0, 0, 0.2517]], "relaxed_in": "r²SCAN", "starting_structure": "a calculated one from the Alexandria database"}, "ground_state": {"method": "r²SCAN", "program": "dft", "energy_above_hull_meV_per_atom": 11}, "notes_on_the_results": {"notes": ["By their coarse meshes of k-points, the list's energies can be several meV off.", "The magnetic order is undecided, since the lowest states are too close to rank with confidence. One of them has a net moment of 0.4 μB per formula unit, and the values are for another. Spins are parallel out to 2.28 Å, and opposed in all of the V3–V4 pairs at 2.37 Å and in none of the V1–V1 pairs at 2.38 Å. DFT often gives a metal weak moments that the real one lacks, so this one's may not be real.", "This is the lowest state found from 14 collinear starts. The list's distances and energies, per magnetic atom, are from rougher runs with fewer k-points, on the structure relaxed from parallel spins. With the two compared states relaxed and with the full k-points, this state lies 1.0 meV per magnetic atom below parallel spins. The list leaves out further states, from 0.0 up. The atoms that count as magnetic here are 5/6 of the V."]}}